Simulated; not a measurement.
{"series": "OH replaced by X (3.1 per nm², or 1/4 for each (1×1) cell of the unreconstructed face), on 4H-SiC(0001), with one OH on each top Si atom", "what_changes": "the halogen X", "about": "These values are gathered from the members' own records, and the series may have further members that aren't given here. A pair of members is compared in the methods that have both. The methods disagree on it if two put it in opposite orders, each by more than any stated margin, and it's otherwise too close to tell if one is within that margin. Signs are counted likewise. A percentage is null where the mean size is within the margin. Agreement between methods doesn't show that they're right.", "quantities": [{"quantity": "the mean energy of OH(surface) + HX(g) → X(surface) + H₂O(g), in eV", "methods_and_checks": ["r²SCAN+rVV10, on the lowest structures that a search on learned potentials and DFT's relaxations found. A mean or a change counts from the starting surface. RPBE, rev-vdW-DF2 and HSE06 are single points on the r²SCAN+rVV10 structures and lattice, and of those only rev-vdW-DF2 has dispersion. The cell keeps the untreated lattice, so a modified layer can be strained. Energies have no zero-point, thermal or spin–orbit terms, and none is a barrier. Against measurements, r²SCAN+rVV10 overbound atoms on metals by a mean 12% of their bonds (28% for halogens), where RPBE erred by 5%, and its shifts of levels were off by 38%. Both missed our marks. No binding energy was checked on a semiconductor. "], "members": [{"member": "F", "note": "The added atoms lie on the surface, and break none of its back bonds. Its own record lists a doubt.", "r²SCAN+rVV10": -0.24, "RPBE": -0.35, "rev-vdW-DF2": -0.2, "HSE06": -0.27}, {"member": "Cl", "note": "The added atoms lie on the surface, and break none of its back bonds. Its own record lists a doubt.", "r²SCAN+rVV10": 0.42, "RPBE": 0.51, "rev-vdW-DF2": 0.4, "HSE06": 0.46}], "agreement": {"margin": 0.03, "all methods": {"on_each_member's_sign": {"agree": 2, "disagree": 0}, "on_each_pair's_order": {"agree": 1, "disagree": 0}}, "RPBE against r²SCAN+rVV10": {"on_each_member's_sign": {"agree": 2, "disagree": 0}, "on_each_pair's_order": {"agree": 1, "disagree": 0}, "mean_difference": -0.01, "mean_absolute_difference_as_percent_of_the_mean_size": 30.3, "mean_absolute_difference_in_changes_between_members_as_percent_of_their_mean_size": 30.3}, "rev-vdW-DF2 against r²SCAN+rVV10": {"on_each_member's_sign": {"agree": 2, "disagree": 0}, "on_each_pair's_order": {"agree": 1, "disagree": 0}, "mean_difference": 0.01, "mean_absolute_difference_as_percent_of_the_mean_size": 9.1, "mean_absolute_difference_in_changes_between_members_as_percent_of_their_mean_size": 9.1}, "HSE06 against r²SCAN+rVV10": {"on_each_member's_sign": {"agree": 2, "disagree": 0}, "on_each_pair's_order": {"agree": 1, "disagree": 0}, "mean_difference": 0.005, "mean_absolute_difference_as_percent_of_the_mean_size": 10.6, "mean_absolute_difference_in_changes_between_members_as_percent_of_their_mean_size": 10.6}}}, {"quantity": "the rise of the vacuum level over the slab's inside, in eV", "methods_and_checks": ["r²SCAN+rVV10, on the lowest structures that a search on learned potentials and DFT's relaxations found. A mean or a change counts from the starting surface. RPBE, rev-vdW-DF2 and HSE06 are single points on the r²SCAN+rVV10 structures and lattice, and of those only rev-vdW-DF2 has dispersion. The cell keeps the untreated lattice, so a modified layer can be strained. Energies have no zero-point, thermal or spin–orbit terms, and none is a barrier. Against measurements, r²SCAN+rVV10 overbound atoms on metals by a mean 12% of their bonds (28% for halogens), where RPBE erred by 5%, and its shifts of levels were off by 38%. Both missed our marks. No binding energy was checked on a semiconductor. "], "members": [{"member": "F", "note": "Its own record lists a doubt.", "r²SCAN+rVV10": 0.49, "RPBE": 0.48, "rev-vdW-DF2": 0.47, "HSE06": 0.51}, {"member": "Cl", "note": "Its own record lists a doubt.", "r²SCAN+rVV10": 0.4, "RPBE": 0.38, "rev-vdW-DF2": 0.37, "HSE06": 0.39}], "agreement": {"margin": 0.03, "all methods": {"on_each_member's_sign": {"agree": 2, "disagree": 0}, "on_each_pair's_order": {"agree": 1, "disagree": 0}}, "RPBE against r²SCAN+rVV10": {"on_each_member's_sign": {"agree": 2, "disagree": 0}, "on_each_pair's_order": {"agree": 1, "disagree": 0}, "mean_difference": -0.015, "mean_absolute_difference_as_percent_of_the_mean_size": 3.4, "mean_absolute_difference_in_changes_between_members_as_percent_of_their_mean_size": 11.1}, "rev-vdW-DF2 against r²SCAN+rVV10": {"on_each_member's_sign": {"agree": 2, "disagree": 0}, "on_each_pair's_order": {"agree": 1, "disagree": 0}, "mean_difference": -0.025, "mean_absolute_difference_as_percent_of_the_mean_size": 5.6, "mean_absolute_difference_in_changes_between_members_as_percent_of_their_mean_size": 11.1}, "HSE06 against r²SCAN+rVV10": {"on_each_member's_sign": {"agree": 2, "disagree": 0}, "on_each_pair's_order": {"agree": 1, "disagree": 0}, "mean_difference": 0.005, "mean_absolute_difference_as_percent_of_the_mean_size": 3.4, "mean_absolute_difference_in_changes_between_members_as_percent_of_their_mean_size": 33.3}}}, {"quantity": "the energy to take off SiX(g), in eV", "methods_and_checks": ["r²SCAN+rVV10. Each value is one local removal from the lowest structure that a search found, with ligands from within 5 Å. What stays behind was only relaxed, so a value is an upper bound, and can jump by several eV between members with the atom that was within reach and how well its hole heals. All the methods share those structures, so their agreement doesn't make such a jump a trend in etching. None has been checked against a measurement. RPBE, rev-vdW-DF2 and HSE06 are single points on the r²SCAN+rVV10 structures and lattice, and of those only rev-vdW-DF2 has dispersion. The cell keeps the untreated lattice, so a modified layer can be strained. Energies have no zero-point, thermal or spin–orbit terms, and none is a barrier."], "members": [{"member": "F", "note": "Bonds cut: 3 C–Si. It had 1 of its 1 ligand already. For this product no atom was tried with its neighbours' ligands, which could cost less. Its own record lists a doubt.", "r²SCAN+rVV10": 9.7, "RPBE": 8.37, "rev-vdW-DF2": 9.32, "HSE06": 9.53}, {"member": "Cl", "note": "Bonds cut: 3 C–Si. It had 1 of its 1 ligand already. For this product no atom was tried with its neighbours' ligands, which could cost less. Its own record lists a doubt.", "r²SCAN+rVV10": 9.23, "RPBE": 7.55, "rev-vdW-DF2": 8.89, "HSE06": 8.91}], "agreement": {"margin": 0.03, "all methods": {"on_each_member's_sign": {"agree": 2, "disagree": 0}, "on_each_pair's_order": {"agree": 1, "disagree": 0}}, "RPBE against r²SCAN+rVV10": {"on_each_member's_sign": {"agree": 2, "disagree": 0}, "on_each_pair's_order": {"agree": 1, "disagree": 0}, "mean_difference": -1.51, "mean_absolute_difference_as_percent_of_the_mean_size": 15.9, "mean_absolute_difference_in_changes_between_members_as_percent_of_their_mean_size": 74.5}, "rev-vdW-DF2 against r²SCAN+rVV10": {"on_each_member's_sign": {"agree": 2, "disagree": 0}, "on_each_pair's_order": {"agree": 1, "disagree": 0}, "mean_difference": -0.36, "mean_absolute_difference_as_percent_of_the_mean_size": 3.8, "mean_absolute_difference_in_changes_between_members_as_percent_of_their_mean_size": 8.5}, "HSE06 against r²SCAN+rVV10": {"on_each_member's_sign": {"agree": 2, "disagree": 0}, "on_each_pair's_order": {"agree": 1, "disagree": 0}, "mean_difference": -0.245, "mean_absolute_difference_as_percent_of_the_mean_size": 2.6, "mean_absolute_difference_in_changes_between_members_as_percent_of_their_mean_size": 31.9}}}]}